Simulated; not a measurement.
{"formula": "LiGdSn", "space_group": "P6_3mc", "property": "relaxed structure and formation energy", "method": {"name": "r²SCAN", "program": "dft", "known_error": "On alloys and other crystals with few anions or none in our tests, it missed measured formation enthalpies by 0.05 eV per atom and volumes by 1.5% on average. Its competing phases and elements may have used any of our builds. Put on one zero, their energies agreed within 0.13 meV per atom in nine of ten, but about one magnetic run in fifty ended in another state."}, "notes": ["A learned potential took the relaxation's first steps, and DFT finished it. No distortion of lower symmetry was looked for, except any that an order of spins or orbitals brings, so the crystal may be unstable against one.", "The values with spin–orbit coupling rest on a further run, with no atom moved and the spins started along c. All the others leave it out.", "The hull is built from a list of measured and predicted phases of these elements, in the same method. Most of those were relaxed by a learned potential and then loosely by DFT, which in a few left the potential's cell as it was.", "The states at the Fermi level are averaged over about 0.1 eV.", "A label such as Li1 counts that element's sites, in the structure's order.", "The formation energy is relative to bcc Li, ferromagnetic hcp Gd and grey Sn.", "r²SCAN puts grey tin, the reference for Sn, about 0.1 eV per atom too far below white tin, the metal (against the real difference in Mehl et al., arXiv:2010.07168). So a metal's formation energy can be about 0.1 eV too high for each Sn atom, as our fit to measured intermetallics also finds, with a wide scatter. That changes its energy above the hull only where elemental Sn is a competing phase.", "A non-collinear magnetic order, of which none was calculated, may be lower.", "r²SCAN can choose the wrong magnetic order in a metal."], "caution": "Some of these results are doubtful; see the notes after them.", "values": {"formation_energy_eV_per_atom": -0.726, "energy_above_hull_meV_per_atom": 0, "cohesive_energy_eV_per_atom": 3.68, "band_gap_eV": 0.0, "states_at_fermi_level_per_eV_per_atom": 0.13, "unenhanced_sommerfeld_coefficient_mJ_per_K2_per_mol_of_atoms": 0.31, "density_g_per_cm3": 6.58, "volume_Å3_per_atom": 23.79, "magnetic_order": "ferrimagnetic", "kind_of_order_is_decided_in_this_method": false, "net_moment_μB_per_formula_unit": 0.0, "formation_energy_with_spin_orbit_eV_per_atom": -0.729, "band_gap_with_spin_orbit_eV": 0.0, "states_at_fermi_level_with_spin_orbit_per_eV_per_atom": 0.12, "dimensions_of_bonding": 3, "is_polar": true, "nearest_neighbours_Å": {"Li–Sn": 2.72, "Li–Gd": 3.14}, "neighbours": {"Li1": "4 Sn (3 at 2.75 and 1 at 3.07 Å) and 6 Gd (3 at 3.19 and 3 at 3.48 Å)", "Li2": "4 Sn (1 at 2.72, 2 at 2.75 and 1 at 3.30 Å) and 6 Gd at 3.14 to 3.46 Å", "Gd1": "6 Li (3 at 3.14 and 3 at 3.46 Å), 6 Sn (3 at 3.22 and 3 at 3.37 Å) and 2 Gd at 3.72 Å", "Gd2": "6 Li at 3.19 to 3.48 Å, 6 Sn at 3.23 to 3.37 Å and 2 Gd at 3.74 Å", "Sn1": "4 Li (3 at 2.72 and 1 at 3.07 Å) and 6 Gd (3 at 3.23 and 3 at 3.37 Å)", "Sn2": "4 Li (3 at 2.75 and 1 at 3.30 Å) and 6 Gd at 3.22 to 3.37 Å"}, "shortest_distances_of_other_pairs_Å": {"Li–Li": 3.96}, "lowest_mixture_of_other_formulas": [{"formula": "Li4Gd3Sn4", "space_group": "Immm", "share_of_atoms": 0.48, "formation_energy_eV_per_atom": -0.679, "structure_is_by_analogy": true}, {"formula": "Gd5Sn3", "space_group": "I4/mcm", "share_of_atoms": 0.324, "formation_energy_eV_per_atom": -0.842, "structure_is_by_analogy": true}, {"formula": "Li17Sn4", "space_group": "F-43m", "share_of_atoms": 0.196, "formation_energy_eV_per_atom": -0.391, "structure_is_from": "the Materials Project"}], "energy_above_that_mixture_meV_per_atom": -50}, "structure": {"cell": {"a": 9.415, "c": 7.438}, "sites": [["Li", "2b", "1/3", "2/3", 0], ["Li", "6c", 0.1668, 0.8332, 0.3875], ["Gd", "2a", 0, 0, 0.176], ["Gd", "6c", 0.489, 0.511, 0.6807], ["Sn", "2b", "1/3", "2/3", 0.4127], ["Sn", "6c", 0.1668, 0.8332, 0.9439]], "relaxed_in": "r²SCAN", "before_relaxation": {"source": "a calculated one from the Materials Project", "space_group": "P6_3mc", "cell": {"a": 9.455, "c": 7.456}, "sites": [["Li", "2b", "1/3", "2/3", 0], ["Li", "6c", 0.1672, 0.8328, 0.3745], ["Gd", "2a", 0, 0, 0.1628], ["Gd", "6c", 0.4867, 0.5133, 0.6696], ["Sn", "2b", "1/3", "2/3", 0.396], ["Sn", "6c", 0.1667, 0.8333, 0.9366]]}}, "notes_on_the_results": {"notes": ["Learned potentials relaxed some other structures of this formula and put them higher, and DFT didn't calculate them, so one may still be lower. The nearest is in space group P-62m, and is estimated to lie about 15 meV per atom higher.", "The relaxed crystal is itself among the listed phases, one from the Materials Project, and the Materials Project or the COD lists a sample in its space group.", "The magnetic order is undecided, since the lowest states are too close to rank with confidence. Its opposed Gd moments are equal, as in an antiferromagnet, and it counts as ferrimagnetic only because no symmetry relates their sites.", "It has no gap, as the valence and conduction bands overlap, by at least 0.32 eV.", "With spin–orbit coupling it has no gap, as the valence and conduction bands, of both spins together, overlap by at least 0.21 eV. Without it there is none, as they overlap by at least 0.32 eV. The two overlaps come from different k-points, so a change in them needn't all be the coupling's."]}, "run_times": {"relaxation_and_ground_state": ["r²SCAN single point (24 atoms, 3×3×3 k-mesh, spin-polarised): 36 s on 4 vCPUs (AMD EPYC).", "r²SCAN single point, 30 runs (spin-polarised): from 26 s to 1.9 min (both of those: 24 atoms, 150 k-points, light settings) on 16 vCPUs, summing to 30 min.", "r²SCAN relaxation (24 atoms, 80 k-points, spin-polarised, 5 steps): 50 s on 16 vCPUs (AMD EPYC).", "r²SCAN single point with band energies, 3 runs (24 atoms, 189 k-points, spin-polarised): from 2.1 min (bands at 38 k-points) to 2.5 min (bands at 114 k-points) on 16 vCPUs (AMD EPYC), summing to 6.7 min.", "r²SCAN single point with density of states (24 atoms, 36 k-points, 288-point k-mesh for the density of states, spin-polarised): 62 s on 16 vCPUs (AMD EPYC).", "r²SCAN+SOC single point with density of states (24 atoms, 36 k-points, 288-point k-mesh for the density of states): 2.5 min on 16 vCPUs (AMD EPYC).", "r²SCAN+SOC single point with band energies (24 atoms, 36 k-points, bands at 16 k-points): 72 s on 16 vCPUs (AMD EPYC).", "Together these used 11 vCPU-hours."]}}